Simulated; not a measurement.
{"formula": "Be2SeS", "space_group": "I-42d", "property": "point defect", "of": {"defect": "F on S's site"}, "method": {"name": "r²SCAN supercell at one k-point, searched from several starting structures in PBEsol, corrected for its size, and set against HSE06's band edges", "program": "VASP 6.6.1, with our DFT code for the band edges and the permittivity, and pydefect 0.10.1 for the correction"}, "notes": ["Charges from +1 to −1 were calculated, in a supercell of 64 atoms whose images lie 10.0 Å apart. There, at one mean-value k-point, away from Γ, VASP relaxed ten defect structures with PBEsol, and then, with r²SCAN, the best at each charge that the defect held. A relaxation stops, often at its first step in the second functional, once it is predicted to gain under 4 meV more in the first or 8 meV in the second, and that gain is counted. One that runs out of steps may have up to 50 meV left. The size correction (after Kumagai and Oba) uses a static permittivity of 7.3.", "The remaining notes are on the crystal's structure and ground state.", "The gap in r²SCAN is typically 20 to 30% too narrow, by our tests."], "caution": "Some of these results are doubtful; see the notes after them.", "structure": {"cell": {"a": 5.015, "c": 10.022}, "sites": [["Be", "8d", 0.268, 0.25, 0.125], ["Se", "4a", 0, 0, 0], ["S", "4b", 0, 0, 0.5]], "relaxed_in": "r²SCAN", "starting_structure": "a calculated one from the Alexandria database"}, "values": {"host_band_gap_eV": 3.7, "stable_charges": null, "transition_levels": [{"charges": "+1/0", "above_valence_band_eV": null, "below_conduction_band_eV": null}, {"charges": "0/-1", "above_valence_band_eV": null, "below_conduction_band_eV": null}], "formation_energy_with_fermi_level_at_valence_band_top_eV": {"+1": -0.16, "0": null, "-1": 6.16}, "formation_energy_with_fermi_level_in_mid_gap_eV": 1.69, "growth_for_these_energies": {"favours_the_defect": "most", "chemical_potentials_from_elements_at_0_K_eV": {"F": -5.25, "S": -2.44}, "in_equilibrium_with": ["the phases into which the crystal would decompose, in its place", "elemental Be", "solid BeS from the Materials Project", "solid BeF₂ from the Materials Project"]}, "unpaired_electrons": {"+1": 0, "0": 1, "-1": 0}}, "ground_state": {"method": "r²SCAN", "program": "our DFT code", "energy_above_hull_meV_per_atom": 10, "magnetic_order": "none"}, "notes_on_the_results": {"notes": ["Aligned by the mean electrostatic potential, HSE06's valence-band top lies 0.38 eV below r²SCAN's, and its conduction-band bottom 0.04 eV above r²SCAN's, whose gap is 3.27 eV with the supercell's settings. Unless it is said below, a deep level stays put while those edges move, so its depth changes by that edge's shift.", "The charges' crossing (+1/−1) lies 3.16 eV above the valence-band top.", "At a charge of +1, it has 2 Be at 1.64 Å, where S had 4 Be at 2.12 Å (of which 2 Be are now 3.11 Å away), and lies 0.7 Å off the site. At a charge of −1, it has 2 Be at 1.58 Å, where S had 4 Be at 2.12 Å (of which 2 Be are now 2.79 to 2.82 Å away), and lies 1.1 Å off the site. At a charge of 0 the defect has the localised electron. It is shared by two Be, which close from 4.28 to 3.58 Å and hold 24% of its orbital each.", "These energies put the crystal 10 meV per atom above its competing phases of other formulas, which is within the functional's error, so it is taken as level with them, which narrows the chemical potentials' range or fixes them.", "The following capture's numbers are only for information, and aren't settled, since the energy of one of its two charges isn't. At a charge of 0 the defect can capture a hole from the valence-band top, which frees 2.88 eV. The atoms then move, by 2.2 amu^½ Å in mass-weighted distance, and give 0.67 eV to phonons, so the emission peaks at 2.21 eV. Of that relaxation, 0.11 eV is the correction for the cell's size, mostly for the ions' polarisation beyond it. The motion and its forces are only those within the cell. By the forces that set off that motion, the phonons' mean energy is 49 meV, and so the Huang–Rhys factor is 14. That makes the band 0.43 eV wide at half its height in the cold, and 0.50 eV at 300 K. The two states' parabolas cross 1.8 eV up, which is the classical barrier to capture without light. Any error in HSE06's gap passes into these energies.", "At a charge of 0 the electron is loosely trapped. In our tests such ones came out up to 1.1 eV deeper than in HSE06, so that charge's energy and levels aren't settled.", "These numbers aren't settled, and are only for information. The charges that came out stable are +1, 0 and −1. With the Fermi level at the valence-band top, the formation energy came out at 2.73 eV at a charge of 0. A localised carrier's energy is from an orbital of the distorted cell without it, and moves with its band edge from r²SCAN to HSE06. Counted from the valence-band top, the runs put the level (+1/0) at 2.88 eV and the level (0/−1) at 3.44 eV.", "F₂ is taken as no richer than at 1000 K and 1 bar, and all else is at 0 K. With the Fermi level less than 0.16 eV above the valence-band top its energy is below zero, so it would form until it had pushed the Fermi level back.", "Only the nearest neighbours are listed, so longer bonds may be left out. HSE06 often makes so wide a gap too narrow, by a few tenths of an eV or, in the widest, by over 2 eV, so levels may lie further from one edge or both than is given, and one just inside the true gap may be missed. The edges' error also passes into the formation energies of charged states, and of those with a shallow or localised carrier."], "on_the_method": {"known_error": "Twenty donors' levels were 0.15 eV from measured ones on average, but the seven deeper than 0.1 eV were 0.4 off and the worst 1.4; formation energies were 0.5 eV off for Schottky and Frenkel pairs, nearly all in halides, and a like calculation of neutral oxygen vacancies was 0.8 eV off."}}, "run_times": {"this_property": ["Our DFT code, r²SCAN single point (8 atoms, 75 k-points): 5 s on 4 vCPUs (Intel Xeon).", "Our DFT code, HSE06 single point with band energies (8 atoms, 75 k-points, bands at 1 k-point): 10 s on 16 vCPUs (AMD EPYC).", "Our DFT code, r²SCAN single point with band energies (8 atoms, 147 k-points, bands at 4 k-points): 6 s on 4 vCPUs (Intel Xeon).", "Our DFT code, r²SCAN DFPT Γ-point phonons, permittivity and Born charges with their ground state (8 atoms, 75 k-points, further k-points of its own for the field's response): 25 s on 4 vCPUs (AMD EPYC).", "pydefect, finite-size charge corrections, 11 runs: 2 to 4 s each on 4 vCPUs, summing to 27 s.", "Its runs, timed or not, include those on the perfect crystal, and any on an element, but not those behind its hull of competing phases."]}}